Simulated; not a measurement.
{"material": "amorphous Si₉₅Ca₅ oxynitride with 52% N", "nominal_atomic_percent": {"Ca": 1.96, "N": 31.59, "O": 29.16, "Si": 37.29}, "how_its_cells_were_made": "The learned potential PET-MAD-S 1.6 cooled 6 melts of about 102 atoms (starting temperature 3900 to 4200 K) at 86 to 92 K/ps, with its pressure corrected to DFT's, to 45% of their starting temperature, and then to 300 K in a few ps. VASP, in r²SCAN+rVV10 without spin, then relaxed each glass's atoms and volume at 0 K. Springs kept the hot anions from pairing. So fast a quench leaves more disorder than a real glass has, and the composition may really crystallise or unmix.", "cell": "Number 6 of 6. One cell's values scatter about the glass's.", "atoms_in_the_cell": {"Ca": 2, "N": 32, "O": 30, "Si": 38}, "structure": {"method": "A learned potential's quench, last relaxed in r²SCAN+rVV10 by our DFT code.", "cubic_cell_side_angstrom": 10.588, "positions_angstrom": {"Ca": [[1.49, 8.87, 9.95], [1.94, 4.38, 4.36]], "N": [[3.13, 5.32, 9.13], [1.38, 6.98, 3.8], [9.35, 2.9, 2.91], [10.01, 6.67, 2.43], [10.36, 2.18, 9.58], [7.79, 1.61, 8.17], [9.25, 1.07, 5.49], [4.83, 6.39, 7.0], [5.79, 4.61, 4.79], [1.53, 4.94, 6.73], [3.69, 8.0, 2.89], [10.23, 4.94, 4.83], [6.38, 3.3, 2.02], [5.75, 10.27, 9.62], [0.59, 9.58, 5.6], [8.1, 3.35, 5.41], [3.24, 2.78, 3.29], [8.07, 9.57, 4.91], [3.92, 3.86, 6.61], [7.93, 5.14, 3.18], [3.28, 8.35, 5.72], [9.97, 7.78, 9.68], [2.16, 4.56, 1.44], [4.51, 1.37, 7.95], [9.65, 0.22, 2.78], [1.01, 1.61, 4.34], [5.99, 2.58, 9.88], [2.16, 2.65, 8.2], [1.19, 1.89, 1.58], [9.94, 3.32, 7.18], [8.34, 1.48, 0.68], [9.17, 7.43, 4.99]], "O": [[4.04, 6.48, 0.6], [7.53, 7.73, 2.88], [2.57, 10.13, 7.69], [8.19, 3.88, 9.67], [2.97, 10.55, 3.36], [5.53, 0.8, 1.38], [5.65, 8.52, 1.18], [10.53, 10.48, 0.25], [5.67, 9.07, 7.2], [6.6, 4.01, 7.47], [3.53, 9.78, 0.84], [0.55, 1.02, 7.21], [8.33, 9.24, 0.73], [3.6, 5.91, 4.65], [7.3, 1.2, 3.33], [1.33, 8.9, 1.94], [5.84, 2.12, 5.82], [5.53, 5.99, 2.5], [4.64, 7.79, 9.15], [5.86, 5.39, 9.44], [3.79, 2.59, 0.67], [7.97, 6.62, 0.62], [7.27, 8.07, 9.15], [6.06, 7.72, 5.04], [9.28, 8.73, 7.3], [1.6, 6.87, 0.6], [9.76, 6.11, 7.41], [1.18, 7.96, 7.68], [2.11, 0.69, 9.83], [3.31, 1.29, 5.58]], "Si": [[6.05, 1.24, 8.8], [1.93, 9.02, 6.64], [8.63, 2.28, 9.7], [10.48, 4.87, 6.62], [6.56, 3.58, 5.88], [7.84, 2.28, 2.18], [6.27, 4.7, 3.11], [9.14, 10.56, 1.13], [2.87, 9.39, 2.29], [4.35, 2.18, 6.45], [4.96, 7.96, 6.26], [5.37, 2.38, 0.9], [2.73, 1.42, 4.06], [2.68, 5.6, 0.29], [0.05, 1.69, 2.88], [0.48, 2.42, 8.06], [2.64, 4.27, 7.76], [8.34, 6.49, 2.17], [4.8, 7.24, 1.8], [0.31, 0.7, 5.63], [8.94, 4.06, 4.09], [9.51, 8.94, 5.73], [7.57, 8.02, 4.45], [10.31, 6.53, 4.14], [8.46, 0.38, 4.1], [5.89, 8.79, 8.79], [8.69, 2.24, 6.63], [8.44, 7.92, 10.3], [4.6, 6.19, 8.75], [0.96, 7.27, 2.07], [6.65, 4.02, 9.11], [2.96, 7.38, 4.32], [5.17, 10.0, 0.64], [0.79, 1.29, 0.04], [4.55, 5.22, 5.78], [2.62, 3.01, 1.75], [2.87, 1.05, 8.39], [10.14, 7.55, 8.07]]}}, "density": {"method": "The volume that VASP's r²SCAN+rVV10 gave after the learned potential's quench.", "known_error": "It was 4% from the measured density (root mean square) in 45 oxide glasses and dense films.", "g_per_cm3": 2.9}, "thermal_conductivity": {"method": "Calculated by the harmonic theory of Allen and Feldman, in r²SCAN+rVV10 without spin, by our plane-wave PAW DFT code. That relaxed the cell's atoms again at its volume, to 0.003 eV/Å, and found its force constants by perturbation theory, at 500 eV and Γ. They were interpolated to 4×4×4 wavevectors, with the long-ranged forces of the Born charges. A mode's diffusivity sums its couplings to the others by the heat flux, and we gave that sum's delta function a Gaussian's standard deviation of 1.7 meV, which is four spacings of the lower half of the modes. The modes have Bose–Einstein statistics, and the structure is frozen at every temperature. Anharmonicity, the long free paths of sound waves, any electrons' heat and a film's interfaces are left out.", "known_error": "It usually reads low, and it failed its check on films. For about 55 bulk oxide glasses at room temperature, it gave a median 0.8 of the measured value, and 0.65 to 1.1 for eight in ten. About a quarter of those were measured as diffusivities, which we multiplied by our own heat capacities. For 19 oxide and nitride films the median was 0.8 too, but that range was 0.5 to 1.6, and it predicted the changes between one laboratory's films no better than assuming none. In–Zn and In–Ga–Zn oxides read 0.45 to 0.75, and no oxide of Hf or Zr could be checked. Other temperatures are nearly unchecked, and the cold values can be much lower still, as Si₃N₄'s was at 100 K.", "cautions": ["Some of these results are doubtful; see the notes after them."], "at_300_k_w_per_m_k": 1.19, "along_x_y_and_z_at_300_k_w_per_m_k": [1.18, 1.14, 1.25], "by_temperature_w_per_m_k": {"100 K": 0.457, "150 K": 0.722, "200 K": 0.924, "250 K": 1.07, "300 K": 1.19, "400 K": 1.35, "500 K": 1.44, "600 K": 1.5}, "notes_on_the_results": {"cautions": ["In this cell, halving or doubling the Gaussian changes the value at 100 K by 15%."]}}, "dielectric_response": {"method": "Perturbation theory in r²SCAN+rVV10 by our DFT code, on a shifted 2×2×2 mesh, with the ions' part from the harmonic modes at Γ. One soft mode can dominate that part in a cell.", "known_error": "These weren't themselves checked against measurements. In 356 oxide cells both constants were a median 2% above those of a method in VASP, whose static constant erred by about 25% against measured oxides. That one was 1.6 to 1.8 times too high for five of nine films with much La or Zr, and only 0.4 to 0.6 of the four highest measured constants, those of Nb₂O₅, SrTa₂O₆, LaLuO₃ and a bismuth borate.", "electronic_dielectric_constant": 3.27, "static_dielectric_constant": 6.8, "mean_born_charges_e": {"Ca": 2.39, "N": -2.26, "O": -1.89, "Si": 3.27}}, "run_times": ["r²SCAN+rVV10 relaxation, perturbation theory with a field and Allen–Feldman sums in our DFT code (102 atoms): 373 s on 16 vCPUs (AMD EPYC)."]}